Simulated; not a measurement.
{"material": "amorphous Si₁O₀.₄₄N₁.₀₄ on InAlAs₂", "family": "amorphous insulators on silicon, germanium and other cubic channels", "design": {"channel": "InAlAs2", "host": "Si", "guest": null, "share": 0.2, "nitrogen": 0.7}, "what": "one periodic stack of amorphous Si₁O₀.₄₄N₁.₀₄ and InAlAs₂(001), with two interfaces", "formula": "Al24In24As40N82O35Si73", "method": "A stack is periodic, with two abrupt interfaces on InAlAs₂(001), and has no native oxide, interlayer, hydrogen or fixed charge. Both of the channel's faces end in Al and In. The insulator has just enough extra anions to take the electrons of the faces' cut bonds. The channel is an unstrained, ordered cell of eight atoms, and not a random alloy. The insulator was melted and quenched between the faces by the learned potential PET-MAD, with every mass set to 25 u, under restraints that keep the channel whole, its back bonds free of anions, the anions apart and the film unpolarised. Then r²SCAN relaxed it for up to about eight steps at one k-point, with the channel's inner planes held, and lined up the two sides by the potentials at their atoms. The insulator's edges are medians over 5 cells of the glass alone, which PET-MAD quenched and r²SCAN relaxed. They are from PBE0 with 1/ε∞ of exact exchange, in one snapshot of PET-MAD's zero-point and 300 K vibrations. The channel's edges are HSE06's at r²SCAN's lattice, with the valence edge raised as spin–orbit coupling raises r²SCAN's. The code is our DFT code, but for the channel's lattice and spin–orbit shift and the glass's ε∞, which are VASP's.", "check_against_measurements": {"summary": "This method failed its check, against internal photoemission from one group on 12 channels and photoemission from seven groups on silicon. Between channels, a change in the insulator's conduction edge over the channel's valence edge was 0.68 eV off (root mean square), where 0.5 was allowed and predicting no change gives 0.70. A change of insulator was 0.69 eV off for electrons, against 0.64, and 0.87 for holes, against 0.92. Without silica, both were about twice as far off as predicting no change. Against internal photoemission, the conduction edges of insulators other than silica lay 0.5 eV too low on silicon, on average, and 0.5 eV too high on germanium. Barriers for holes were 0.7 eV too high on average, and Al₂O₃'s and HfO₂'s on silicon 0.9 to 2.3 eV too high. Nine of the alloy channels weren't compared, SiGe among them. The channel's gap, which the barrier for electrons subtracts, is unchecked, as are the density, the permittivity and the bonds.", "properties": {}}, "caveats": ["The potential feels no long-range field, and it sets where the ions near the interface end up, and so the interface's dipole. Melting eight pairs again in r²SCAN moved their mean barriers by up to 0.7 eV, and the standard errors leave that out.", "A stack has a gap if r²SCAN gives it over 0.3 eV at its one k-point. The others are averaged in, and the mean is unsound if they are the majority.", "By our own rule, a cell is partly crystallised if its cations' strongest Bragg peak is over half a perfect crystal's. Glassy ones have 0.15 to 0.4 of it, and some lie between.", "The hybrid's gaps of these glasses can miss those of real films by about 2 eV either way. Silica's is 9.9 eV against a measured 8.9 (Afanas'ev and Stesmans, 2000)."], "this_stack": {"electron_barrier_ev": 2.805, "hole_barrier_ev": 1.622, "r2scan_gap_at_one_k_point_ev": 0.075}, "mean_of_all_stacks": {"electron_barrier_ev": 2.588, "hole_barrier_ev": 1.84, "percent_with_a_gap": 50.0}, "partly_crystallised": false, "strongest_bragg_peak_of_the_cations": 0.169, "mean_atom_of_the_channel_faces": {"bonds_to_insulator_anions": 1.875, "bonds_to_insulator_cations": 0.312, "bonds_along_the_face": 0.0, "share_with_under_four_bonds": 0.188}, "largest_force_left_ev_angstrom": 0.242, "quench_ps": 13.8, "structure_from_learned_potential": {"lattice_angstrom": [[11.771, 0.0, 0.0], [0.0, 11.771, 0.0], [0.0, 0.0, 33.705]], "sites_fractional": [["Al", 0.9651, 0.094, 0.468], ["In", 0.2543, 0.2247, 0.4321], ["Al", 0.0575, 0.5013, 0.4374], ["In", 0.2203, 0.7351, 0.4208], ["Al", 0.5054, 0.9961, 0.4324], ["In", 0.6999, 0.2166, 0.4423], ["Al", 0.505, 0.5169, 0.444], ["In", 0.7424, 0.7238, 0.4355], ["As", 0.1335, 0.3668, 0.388], ["As", 0.3858, 0.1076, 0.3861], ["As", 0.0901, 0.8888, 0.3943], ["As", 0.3949, 0.6294, 0.3927], ["As", 0.6003, 0.3744, 0.3973], ["As", 0.8824, 0.1412, 0.4007], ["As", 0.6246, 0.8685, 0.3915], ["As", 0.8993, 0.6099, 0.3961], ["Al", 0.9987, 0.2529, 0.3506], ["In", 0.2378, 0.9871, 0.3483], ["Al", 0.9972, 0.7477, 0.3509], ["In", 0.2589, 0.5043, 0.3481], ["Al", 0.4969, 0.2489, 0.3497], ["In", 0.7582, 0.004, 0.3522], ["Al", 0.5044, 0.754, 0.3485], ["In", 0.7492, 0.4944, 0.3533], ["As", 0.1142, 0.125, 0.3056], ["As", 0.3858, 0.375, 0.3056], ["As", 0.1142, 0.625, 0.3056], ["As", 0.3858, 0.875, 0.3056], ["As", 0.6142, 0.125, 0.3056], ["As", 0.8858, 0.375, 0.3056], ["As", 0.6142, 0.625, 0.3056], ["As", 0.8858, 0.875, 0.3056], ["Al", 0.0, 0.0, 0.2619], ["In", 0.25, 0.25, 0.2619], ["Al", 0.0, 0.5, 0.2619], ["In", 0.25, 0.75, 0.2619], ["Al", 0.5, 0.0, 0.2619], ["In", 0.75, 0.25, 0.2619], ["Al", 0.5, 0.5, 0.2619], ["In", 0.75, 0.75, 0.2619], ["As", 0.1142, 0.375, 0.2183], ["As", 0.3858, 0.125, 0.2183], ["As", 0.1142, 0.875, 0.2183], ["As", 0.3858, 0.625, 0.2183], ["As", 0.6142, 0.375, 0.2183], ["As", 0.8858, 0.125, 0.2183], ["As", 0.6142, 0.875, 0.2183], ["As", 0.8858, 0.625, 0.2183], ["Al", 0.0, 0.25, 0.1746], ["In", 0.25, 0.0, 0.1746], ["Al", 0.0, 0.75, 0.1746], ["In", 0.25, 0.5, 0.1746], ["Al", 0.5, 0.25, 0.1746], ["In", 0.75, 0.0, 0.1746], ["Al", 0.5, 0.75, 0.1746], ["In", 0.75, 0.5, 0.1746], ["As", 0.1142, 0.125, 0.131], ["As", 0.3858, 0.375, 0.131], ["As", 0.1142, 0.625, 0.131], ["As", 0.3858, 0.875, 0.131], ["As", 0.6142, 0.125, 0.131], ["As", 0.8858, 0.375, 0.131], ["As", 0.6142, 0.625, 0.131], ["As", 0.8858, 0.875, 0.131], ["Al", 0.9945, 0.0038, 0.0844], ["In", 0.2454, 0.2532, 0.0884], ["Al", 0.002, 0.4992, 0.0902], ["In", 0.2514, 0.7554, 0.0843], ["Al", 0.4957, 0.9975, 0.0894], ["In", 0.7538, 0.2509, 0.0851], ["Al", 0.5022, 0.4999, 0.0875], ["In", 0.7426, 0.7586, 0.0884], ["As", 0.1002, 0.3697, 0.0474], ["As", 0.3771, 0.1154, 0.048], ["As", 0.1072, 0.8756, 0.0364], ["As", 0.402, 0.6293, 0.041], ["As", 0.613, 0.3775, 0.0409], ["As", 0.8905, 0.1351, 0.0368], ["As", 0.6042, 0.8779, 0.0447], ["As", 0.8885, 0.631, 0.0501], ["Al", 0.0029, 0.2574, 0.9836], ["In", 0.2044, 0.0542, 0.0023], ["Al", 0.0081, 0.716, 0.9983], ["In", 0.2508, 0.4941, 0.0131], ["Al", 0.4903, 0.2351, 0.0042], ["In", 0.719, 0.0272, 0.0042], ["Al", 0.5489, 0.7299, 0.9963], ["In", 0.7537, 0.5187, 0.0054], ["N", 0.7093, 0.676, 0.825], ["N", 0.7875, 0.405, 0.5669], ["O", 0.3565, 0.3056, 0.7955], ["N", 0.5706, 0.1045, 0.4629], ["O", 0.1268, 0.8673, 0.7517], ["Si", 0.096, 0.7959, 0.5745], ["O", 0.0082, 0.8949, 0.5923], ["O", 0.9256, 0.899, 0.7196], ["N", 0.7339, 0.7476, 0.9067], ["N", 0.5436, 0.6252, 0.8842], ["Si", 0.5917, 0.2732, 0.7226], ["N", 0.5355, 0.6208, 0.7392], ["O", 0.7546, 0.8905, 0.8497], ["Si", 0.2226, 0.1398, 0.599], ["Si", 0.3859, 0.835, 0.7041], ["Si", 0.6656, 0.3424, 0.5478], ["Si", 0.4239, 0.6903, 0.9059], ["N", 0.7459, 0.642, 0.5364], ["Si", 0.14, 0.0544, 0.511], ["Si", 0.933, 0.3197, 0.9096], ["O", 0.084, 0.586, 0.9917], ["N", 0.9366, 0.3555, 0.6171], ["Si", 0.3838, 0.3944, 0.7606], ["Si", 0.2341, 0.0766, 0.8225], ["N", 0.4842, 0.0622, 0.9069], ["Si", 0.8705, 0.874, 0.6006], ["Si", 0.439, 0.2784, 0.5716], ["O", 0.1112, 0.7241, 0.8197], ["Si", 0.0774, 0.3563, 0.6298], ["Si", 0.8245, 0.5591, 0.5658], ["Si", 0.219, 0.5208, 0.9066], ["N", 0.5219, 0.8015, 0.6871], ["Si", 0.0166, 0.5172, 0.7038], ["N", 0.2234, 0.3348, 0.5181], ["N", 0.5424, 0.0087, 0.6562], ["O", 0.9914, 0.0217, 0.9085], ["Si", 0.7933, 0.9091, 0.7392], ["N", 0.6027, 0.8267, 0.5274], ["Si", 0.7956, 0.4149, 0.7363], ["N", 0.3436, 0.8604, 0.6563], ["N", 0.509, 0.854, 0.5922], ["N", 0.3459, 0.1451, 0.6897], ["Si", 0.0914, 0.1024, 0.6557], ["N", 0.1001, 0.4296, 0.6741], ["Si", 0.7656, 0.1217, 0.5342], ["N", 0.2861, 0.8527, 0.8113], ["Si", 0.1947, 0.4802, 0.7627], ["Si", 0.4134, 0.8201, 0.8329], ["O", 0.7244, 0.9619, 0.7005], ["O", 0.9565, 0.1027, 0.6448], ["N", 0.1437, 0.4329, 0.594], ["O", 0.4168, 0.9025, 0.4581], ["Si", 0.6928, 0.0143, 0.6585], ["Si", 0.8387, 0.1084, 0.6199], ["O", 0.6026, 0.2517, 0.9033], ["O", 0.2184, 0.8375, 0.5919], ["N", 0.0879, 0.5877, 0.9128], ["Si", 0.983, 0.6662, 0.8214], ["Si", 0.255, 0.0749, 0.7241], ["Si", 0.1625, 0.8363, 0.841], ["Si", 0.8083, 0.42, 0.6199], ["N", 0.1319, 0.3853, 0.7945], ["Si", 0.7618, 0.009, 0.8247], ["N", 0.1888, 0.2078, 0.8381], ["Si", 0.2354, 0.3994, 0.6857], ["N", 0.3326, 0.7429, 0.739], ["N", 0.2309, 0.1267, 0.7722], ["Si", 0.744, 0.7867, 0.5244], ["N", 0.3629, 0.0751, 0.8482], ["N", 0.7252, 0.1564, 0.6471], ["N", 0.8157, 0.8186, 0.4819], ["N", 0.5921, 0.1422, 0.9793], ["Si", 0.2134, 0.8883, 0.6368], ["N", 0.2008, 0.4323, 0.95], ["Si", 0.6201, 0.7187, 0.712], ["N", 0.1367, 0.9818, 0.8427], ["N", 0.4464, 0.2336, 0.5228], ["N", 0.6421, 0.1033, 0.8417], ["Si", 0.5642, 0.9454, 0.5542], ["N", 0.3831, 0.4164, 0.5663], ["N", 0.9963, 0.2752, 0.5371], ["N", 0.1525, 0.2098, 0.979], ["Si", 0.0875, 0.5618, 0.5779], ["N", 0.1095, 0.1676, 0.4767], ["Si", 0.0593, 0.9134, 0.712], ["O", 0.2488, 0.9814, 0.497], ["O", 0.374, 0.3077, 0.982], ["Si", 0.2608, 0.8527, 0.7616], ["N", 0.1166, 0.0521, 0.7035], ["Si", 0.0903, 0.4304, 0.8419], ["N", 0.828, 0.2669, 0.8806], ["Si", 0.5602, 0.1452, 0.5104], ["N", 0.4088, 0.454, 0.4835], ["N", 0.4979, 0.736, 0.9459], ["Si", 0.144, 0.651, 0.5067], ["Si", 0.7759, 0.671, 0.777], ["N", 0.3322, 0.5292, 0.7724], ["Si", 0.0873, 0.2997, 0.5008], ["O", 0.1095, 0.5593, 0.7372], ["N", 0.7848, 0.9915, 0.7779], ["O", 0.7052, 0.3761, 0.6462], ["N", 0.14, 0.2261, 0.6329], ["O", 0.7356, 0.0934, 0.9144], ["Si", 0.5744, 0.6268, 0.834], ["N", 0.8317, 0.0587, 0.4966], ["Si", 0.4585, 0.4871, 0.5306], ["N", 0.1883, 0.0275, 0.6286], ["N", 0.8769, 0.7724, 0.6359], ["O", 0.8617, 0.0726, 0.852], ["N", 0.0823, 0.7585, 0.5277], ["Si", 0.2402, 0.4304, 0.5555], ["Si", 0.4886, 0.1073, 0.689], ["N", 0.6209, 0.6079, 0.464], ["N", 0.9126, 0.6836, 0.7807], ["N", 0.5019, 0.6225, 0.5402], ["Si", 0.7994, 0.7719, 0.9513], ["O", 0.4493, 0.9982, 0.5306], ["N", 0.9511, 0.6237, 0.6795], ["Si", 0.5081, 0.0436, 0.8543], ["Si", 0.891, 0.923, 0.5072], ["N", 0.143, 0.6163, 0.4592], ["Si", 0.368, 0.9194, 0.502], ["Si", 0.2213, 0.2645, 0.793], ["Si", 0.6204, 0.6797, 0.9246], ["Si", 0.0165, 0.7188, 0.9048], ["N", 0.736, 0.5271, 0.7576], ["N", 0.6917, 0.6641, 0.9729], ["N", 0.3594, 0.1991, 0.605], ["Si", 0.4123, 0.6504, 0.7658], ["N", 0.7223, 0.7729, 0.7436], ["N", 0.5253, 0.246, 0.6689], ["N", 0.9611, 0.521, 0.5562], ["O", 0.8382, 0.1534, 0.5747], ["Si", 0.4836, 0.8761, 0.642], ["N", 0.9416, 0.7377, 0.9494], ["N", 0.2572, 0.3705, 0.7332], ["N", 0.6352, 0.0665, 0.5484], ["Si", 0.629, 0.5853, 0.513], ["O", 0.5511, 0.1404, 0.7312], ["N", 0.1027, 0.8341, 0.6691], ["Si", 0.1962, 0.2937, 0.8775], ["Si", 0.7029, 0.2012, 0.8747], ["O", 0.3673, 0.7993, 0.5263], ["O", 0.0073, 0.5324, 0.8333], ["N", 0.9545, 0.4003, 0.9544], ["N", 0.9233, 0.7194, 0.8647], ["O", 0.034, 0.3952, 0.4713], ["N", 0.332, 0.9507, 0.7321], ["Si", 0.0615, 0.4999, 0.9534], ["N", 0.0245, 0.9751, 0.5], ["O", 0.6977, 0.6534, 0.6777], ["Si", 0.8814, 0.1099, 0.8985], ["O", 0.3733, 0.791, 0.8784], ["Si", 0.014, 0.7292, 0.6497], ["O", 0.1819, 0.1088, 0.5542], ["O", 0.2305, 0.0199, 0.9161], ["Si", 0.376, 0.2538, 0.6539], ["Si", 0.819, 0.6539, 0.6552], ["N", 0.0743, 0.6777, 0.607], ["N", 0.5814, 0.2877, 0.5875], ["N", 0.8314, 0.8686, 0.5524], ["Si", 0.6334, 0.2611, 0.6345], ["N", 0.7847, 0.9731, 0.6214], ["N", 0.7281, 0.3006, 0.726], ["O", 0.5134, 0.9153, 0.8354], ["O", 0.7813, 0.893, 0.9707], ["Si", 0.3515, 0.3178, 0.4913], ["O", 0.563, 0.505, 0.8097], ["N", 0.8026, 0.5629, 0.6165], ["N", 0.05, 0.3356, 0.8801], ["N", 0.1182, 0.823, 0.8917], ["N", 0.2886, 0.2357, 0.9111], ["Si", 0.1117, 0.9705, 0.8933], ["Si", 0.3402, 0.0992, 0.8984], ["Si", 0.4851, 0.7592, 0.5488], ["N", 0.3376, 0.3879, 0.6551], ["N", 0.1971, 0.5663, 0.5425], ["Si", 0.2553, 0.2904, 0.9573], ["Si", 0.5933, 0.1341, 0.9306], ["O", 0.9346, 0.1974, 0.9373], ["N", 0.5196, 0.3842, 0.7444], ["O", 0.3239, 0.6025, 0.916], ["N", 0.5993, 0.4483, 0.5262], ["Si", 0.783, 0.7603, 0.8593], ["N", 0.4642, 0.7019, 0.8109], ["Si", 0.9384, 0.3724, 0.5633], ["N", 0.2262, 0.4384, 0.8654], ["O", 0.9241, 0.4303, 0.7232], ["N", 0.6936, 0.2386, 0.5136], ["Si", 0.5929, 0.5038, 0.7619]]}, "structure_after_r2scan": {"lattice_angstrom": [[11.771, 0.0, 0.0], [0.0, 11.771, 0.0], [0.0, 0.0, 33.705]], "sites_fractional": [["Al", 0.9659, 0.1011, 0.4686], ["In", 0.2526, 0.2272, 0.4326], ["Al", 0.0591, 0.5095, 0.4376], ["In", 0.2289, 0.7442, 0.4222], ["Al", 0.5071, 0.9983, 0.4332], ["In", 0.7011, 0.2207, 0.4438], ["Al", 0.5069, 0.5198, 0.444], ["In", 0.743, 0.7268, 0.4365], ["As", 0.1353, 0.3687, 0.3877], ["As", 0.3878, 0.1096, 0.3863], ["As", 0.0911, 0.8901, 0.3954], ["As", 0.3967, 0.6323, 0.3931], ["As", 0.603, 0.3762, 0.3974], ["As", 0.8828, 0.1449, 0.401], ["As", 0.6259, 0.8708, 0.3918], ["As", 0.9002, 0.6128, 0.3961], ["Al", 0.9986, 0.2542, 0.3508], ["In", 0.2366, 0.9884, 0.3491], ["Al", 0.0001, 0.75, 0.351], ["In", 0.2609, 0.5078, 0.3482], ["Al", 0.4989, 0.2519, 0.3498], ["In", 0.7599, 0.0063, 0.3526], ["Al", 0.506, 0.7552, 0.3486], ["In", 0.7507, 0.4956, 0.3534], ["As", 0.1142, 0.125, 0.3056], ["As", 0.3858, 0.375, 0.3056], ["As", 0.1142, 0.625, 0.3056], ["As", 0.3858, 0.875, 0.3056], ["As", 0.6142, 0.125, 0.3056], ["As", 0.8858, 0.375, 0.3056], ["As", 0.6142, 0.625, 0.3056], ["As", 0.8858, 0.875, 0.3056], ["Al", 0.0, 0.0, 0.2619], ["In", 0.25, 0.25, 0.2619], ["Al", 0.0, 0.5, 0.2619], ["In", 0.25, 0.75, 0.2619], ["Al", 0.5, 0.0, 0.2619], ["In", 0.75, 0.25, 0.2619], ["Al", 0.5, 0.5, 0.2619], ["In", 0.75, 0.75, 0.2619], ["As", 0.1142, 0.375, 0.2183], ["As", 0.3858, 0.125, 0.2183], ["As", 0.1142, 0.875, 0.2183], ["As", 0.3858, 0.625, 0.2183], ["As", 0.6142, 0.375, 0.2183], ["As", 0.8858, 0.125, 0.2183], ["As", 0.6142, 0.875, 0.2183], ["As", 0.8858, 0.625, 0.2183], ["Al", 0.0, 0.25, 0.1746], ["In", 0.25, 0.0, 0.1746], ["Al", 0.0, 0.75, 0.1746], ["In", 0.25, 0.5, 0.1746], ["Al", 0.5, 0.25, 0.1746], ["In", 0.75, 0.0, 0.1746], ["Al", 0.5, 0.75, 0.1746], ["In", 0.75, 0.5, 0.1746], ["As", 0.1142, 0.125, 0.131], ["As", 0.3858, 0.375, 0.131], ["As", 0.1142, 0.625, 0.131], ["As", 0.3858, 0.875, 0.131], ["As", 0.6142, 0.125, 0.131], ["As", 0.8858, 0.375, 0.131], ["As", 0.6142, 0.625, 0.131], ["As", 0.8858, 0.875, 0.131], ["Al", 0.9957, 0.0029, 0.0834], ["In", 0.2454, 0.2527, 0.0882], ["Al", 0.0027, 0.498, 0.0895], ["In", 0.2505, 0.7559, 0.0842], ["Al", 0.4945, 0.9973, 0.0888], ["In", 0.7543, 0.2505, 0.0845], ["Al", 0.5007, 0.5004, 0.0871], ["In", 0.7437, 0.7571, 0.0883], ["As", 0.0985, 0.3658, 0.0462], ["As", 0.3728, 0.1122, 0.0472], ["As", 0.1055, 0.8714, 0.0355], ["As", 0.4, 0.6296, 0.0402], ["As", 0.6074, 0.3722, 0.0411], ["As", 0.8926, 0.1369, 0.0349], ["As", 0.6026, 0.8742, 0.045], ["As", 0.8849, 0.6263, 0.0491], ["Al", 0.9982, 0.2535, 0.9776], ["In", 0.2018, 0.0506, 0.0007], ["Al", 0.0065, 0.7086, 0.9978], ["In", 0.2476, 0.4934, 0.0125], ["Al", 0.4886, 0.2278, 0.0029], ["In", 0.7217, 0.0211, 0.005], ["Al", 0.5463, 0.7295, 0.9957], ["In", 0.743, 0.5165, 0.0056], ["N", 0.7108, 0.6859, 0.8248], ["N", 0.7883, 0.4113, 0.5667], ["O", 0.3609, 0.306, 0.7939], ["N", 0.5711, 0.1079, 0.463], ["O", 0.1291, 0.8733, 0.7515], ["Si", 0.0974, 0.802, 0.5747], ["O", 0.0092, 0.9007, 0.5923], ["O", 0.9276, 0.9075, 0.7203], ["N", 0.7341, 0.7515, 0.9071], ["N", 0.5439, 0.6301, 0.8835], ["Si", 0.5946, 0.2795, 0.7226], ["N", 0.5385, 0.6276, 0.7393], ["O", 0.7665, 0.8996, 0.8527], ["Si", 0.2244, 0.1452, 0.5993], ["Si", 0.3873, 0.8381, 0.7038], ["Si", 0.6657, 0.3479, 0.5478], ["Si", 0.423, 0.6937, 0.9049], ["N", 0.7459, 0.6482, 0.5362], ["Si", 0.1416, 0.0619, 0.5113], ["Si", 0.9242, 0.3222, 0.9023], ["O", 0.0804, 0.5781, 0.9905], ["N", 0.9378, 0.3612, 0.6165], ["Si", 0.3872, 0.3992, 0.7603], ["Si", 0.2372, 0.0752, 0.823], ["N", 0.4911, 0.062, 0.907], ["Si", 0.8722, 0.8794, 0.6012], ["Si", 0.4398, 0.2841, 0.5717], ["O", 0.1141, 0.7299, 0.8188], ["Si", 0.0782, 0.3617, 0.6294], ["Si", 0.8252, 0.5655, 0.5659], ["Si", 0.2199, 0.5186, 0.9054], ["N", 0.5237, 0.806, 0.6869], ["Si", 0.0201, 0.522, 0.7037], ["N", 0.2234, 0.3412, 0.5173], ["N", 0.5455, 0.0148, 0.6569], ["O", 0.9915, 0.9968, 0.9154], ["Si", 0.7967, 0.9173, 0.7405], ["N", 0.6033, 0.8321, 0.5271], ["Si", 0.7987, 0.4206, 0.7367], ["N", 0.346, 0.8652, 0.656], ["N", 0.5106, 0.861, 0.5922], ["N", 0.3483, 0.1508, 0.69], ["Si", 0.0929, 0.1075, 0.6555], ["N", 0.1032, 0.4358, 0.6735], ["Si", 0.7663, 0.1275, 0.5344], ["N", 0.2886, 0.8622, 0.8111], ["Si", 0.1987, 0.4824, 0.7617], ["Si", 0.4172, 0.8278, 0.8322], ["O", 0.7274, 0.9766, 0.703], ["O", 0.9584, 0.1063, 0.6445], ["N", 0.1426, 0.4374, 0.5929], ["O", 0.4161, 0.9049, 0.4579], ["Si", 0.6954, 0.0218, 0.6598], ["Si", 0.8399, 0.1127, 0.6201], ["O", 0.6168, 0.2449, 0.9083], ["O", 0.2199, 0.8432, 0.5918], ["N", 0.0882, 0.5829, 0.9117], ["Si", 0.9863, 0.6704, 0.8205], ["Si", 0.2576, 0.0784, 0.7237], ["Si", 0.1664, 0.8379, 0.8417], ["Si", 0.8092, 0.4258, 0.6197], ["N", 0.1371, 0.3846, 0.7927], ["Si", 0.7694, 0.0188, 0.828], ["N", 0.1934, 0.2071, 0.8373], ["Si", 0.2392, 0.4048, 0.6841], ["N", 0.3336, 0.7463, 0.7388], ["N", 0.2345, 0.1262, 0.7722], ["Si", 0.7442, 0.7925, 0.5247], ["N", 0.366, 0.0747, 0.8492], ["N", 0.7271, 0.1628, 0.6467], ["N", 0.8155, 0.8255, 0.4821], ["N", 0.5933, 0.1342, 0.9804], ["Si", 0.2154, 0.894, 0.6368], ["N", 0.2013, 0.4294, 0.9488], ["Si", 0.6225, 0.7254, 0.7123], ["N", 0.1395, 0.9825, 0.8459], ["N", 0.4467, 0.2388, 0.5228], ["N", 0.6486, 0.1133, 0.8443], ["Si", 0.5663, 0.9508, 0.5542], ["N", 0.383, 0.4216, 0.5657], ["N", 0.9918, 0.2815, 0.535], ["N", 0.1472, 0.2052, 0.9765], ["Si", 0.0878, 0.5676, 0.5774], ["N", 0.11, 0.1735, 0.4766], ["Si", 0.0614, 0.9198, 0.7119], ["O", 0.251, 0.9908, 0.4963], ["O", 0.3712, 0.301, 0.9816], ["Si", 0.2629, 0.8572, 0.7612], ["N", 0.1189, 0.0575, 0.7032], ["Si", 0.0926, 0.43, 0.8394], ["N", 0.8069, 0.3194, 0.8744], ["Si", 0.5583, 0.1471, 0.5109], ["N", 0.4107, 0.4568, 0.483], ["N", 0.4952, 0.7375, 0.9454], ["Si", 0.1447, 0.6582, 0.5065], ["Si", 0.7781, 0.6789, 0.777], ["N", 0.3349, 0.5333, 0.7732], ["Si", 0.0874, 0.3062, 0.5003], ["O", 0.1123, 0.5633, 0.7373], ["N", 0.7936, 0.9964, 0.7811], ["O", 0.7062, 0.3828, 0.6461], ["N", 0.1404, 0.2313, 0.6325], ["O", 0.7462, 0.0641, 0.925], ["Si", 0.5763, 0.6341, 0.8334], ["N", 0.8335, 0.0635, 0.4969], ["Si", 0.4583, 0.4928, 0.5304], ["N", 0.1905, 0.033, 0.6286], ["N", 0.8795, 0.7769, 0.636], ["O", 0.8645, 0.0861, 0.8584], ["N", 0.0845, 0.7666, 0.5275], ["Si", 0.2404, 0.4364, 0.555], ["Si", 0.4906, 0.1133, 0.6898], ["N", 0.6226, 0.6111, 0.4638], ["N", 0.9149, 0.6916, 0.7802], ["N", 0.5005, 0.6291, 0.5391], ["Si", 0.8007, 0.765, 0.9522], ["O", 0.4533, 0.0061, 0.5291], ["N", 0.954, 0.6282, 0.6792], ["Si", 0.5117, 0.0476, 0.8552], ["Si", 0.8921, 0.9283, 0.508], ["N", 0.1445, 0.6243, 0.4589], ["Si", 0.3687, 0.9262, 0.5018], ["Si", 0.226, 0.2636, 0.7928], ["Si", 0.6188, 0.6837, 0.9239], ["Si", 0.0183, 0.7138, 0.9046], ["N", 0.7394, 0.534, 0.7577], ["N", 0.6879, 0.6612, 0.9716], ["N", 0.3613, 0.2032, 0.6048], ["Si", 0.4143, 0.6547, 0.7657], ["N", 0.7239, 0.7825, 0.7441], ["N", 0.5279, 0.2515, 0.6692], ["N", 0.9616, 0.5281, 0.5552], ["O", 0.8406, 0.1559, 0.5746], ["Si", 0.486, 0.8828, 0.6423], ["N", 0.9419, 0.7291, 0.9487], ["N", 0.2638, 0.3784, 0.7313], ["N", 0.637, 0.0714, 0.5485], ["Si", 0.6292, 0.5911, 0.5132], ["O", 0.5531, 0.1473, 0.732], ["N", 0.1044, 0.8402, 0.669], ["Si", 0.1956, 0.2919, 0.8766], ["Si", 0.7006, 0.2325, 0.8705], ["O", 0.3676, 0.808, 0.5268], ["O", 0.0161, 0.5367, 0.8301], ["N", 0.955, 0.3922, 0.9499], ["N", 0.9255, 0.719, 0.8644], ["O", 0.036, 0.4002, 0.4699], ["N", 0.3338, 0.954, 0.7313], ["Si", 0.06, 0.4937, 0.9514], ["N", 0.0258, 0.9816, 0.501], ["O", 0.7016, 0.6593, 0.6786], ["Si", 0.8779, 0.0758, 0.9062], ["O", 0.3769, 0.7976, 0.8776], ["Si", 0.0165, 0.7344, 0.6497], ["O", 0.1828, 0.1159, 0.5543], ["O", 0.2352, 0.0158, 0.9185], ["Si", 0.3784, 0.2585, 0.6538], ["Si", 0.8215, 0.6591, 0.6554], ["N", 0.0761, 0.6835, 0.6066], ["N", 0.5822, 0.2937, 0.5875], ["N", 0.8324, 0.8734, 0.5528], ["Si", 0.635, 0.2674, 0.6346], ["N", 0.7859, 0.9771, 0.6227], ["N", 0.731, 0.3059, 0.7268], ["O", 0.52, 0.9217, 0.8346], ["O", 0.7904, 0.8794, 0.9764], ["Si", 0.3528, 0.3218, 0.4915], ["O", 0.5668, 0.5121, 0.8094], ["N", 0.803, 0.5689, 0.6165], ["N", 0.0469, 0.3323, 0.8756], ["N", 0.1235, 0.8164, 0.8923], ["N", 0.288, 0.233, 0.9104], ["Si", 0.1168, 0.9623, 0.8963], ["Si", 0.3444, 0.0973, 0.8994], ["Si", 0.4854, 0.7654, 0.5488], ["N", 0.3405, 0.3926, 0.6531], ["N", 0.1974, 0.5722, 0.5419], ["Si", 0.2532, 0.2867, 0.9565], ["Si", 0.6084, 0.1216, 0.9318], ["O", 0.9264, 0.1944, 0.9283], ["N", 0.5231, 0.3912, 0.744], ["O", 0.3218, 0.6057, 0.9134], ["N", 0.5996, 0.4547, 0.5266], ["Si", 0.7863, 0.7648, 0.8599], ["N", 0.4661, 0.709, 0.8103], ["Si", 0.9395, 0.3794, 0.5627], ["N", 0.2265, 0.4356, 0.8646], ["O", 0.9265, 0.4357, 0.7228], ["N", 0.6937, 0.2435, 0.5134], ["Si", 0.5963, 0.5104, 0.7616]]}, "definitions": "The barrier for holes is the channel's valence edge less the insulator's, and that for electrons is the insulator's conduction edge less the channel's. By our own rule, the glass's valence edge passes over one filled level for every 20 anions, which in oxides usually puts it 0.2 to 0.7 eV under the highest, and with nitrogen can put it further. Its conduction edge passes over up to as many empty levels that are spread over fewer than ten atoms.", "run_times": ["r²SCAN and HSE06 on the channel's crystal in our DFT code (8 atoms): 322 s on 16 vCPUs (Intel Xeon).", "melt, quench and vibrations of the glass with PET-MAD, 6 runs (129 atoms): 2,822 to 3,154 s each on 4 vCPUs (AMD EPYC).", "r²SCAN relaxation of the glass in our DFT code, 5 runs (129 atoms): 83 to 142 s each on 16 vCPUs (AMD EPYC, Intel Xeon).", "levels of the glass in our DFT code, once with HSE06 and twice with dielectric-dependent PBE0, 5 runs (129 atoms): 141 to 441 s each on 16 vCPUs (AMD EPYC, Intel Xeon).", "r²SCAN relaxation of the glass in our DFT code, with no result: 363 s on 16 vCPUs (Intel Xeon).", "melt and quench of the insulator on the channel with PET-MAD, 10 runs (278 atoms): 518 to 1,858 s each on 16 vCPUs (AMD EPYC, Intel Xeon).", "r²SCAN relaxation of the stack in our DFT code, 10 runs (278 atoms): 185 to 518 s each on 16 vCPUs (AMD EPYC, Intel Xeon)."]}